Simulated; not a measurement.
{"formula": "Mg5Au6Sn", "space_group": "Cmmm", "property": "plasma frequency and Fermi velocity", "method": {"name": "r²SCAN", "program": "The DFT code and BoltzTraP2 26.3.1", "known_error": "In our tests on 28 metals, its plasma frequencies missed the measured ones by 13% in the median and were mostly too high, most of all in the magnets Fe and FeSn, at 1.7 and 2.6 times the measured."}, "notes": ["BoltzTraP2 interpolated the bands from 1134 irreducible k-points. The sums over the Fermi surface are at 300 K, without spin–orbit coupling. The plasma frequency is Drude's, unscreened. All electrons are taken to have one mean free path λ, which isn't calculated. Correlations that make electrons heavier are left out."], "structure": {"cell": {"a": 4.627, "b": 13.988, "c": 6.708}, "sites": [["Mg", "2a", 0, 0, 0], ["Mg", "4i", 0, 0.3328, 0], ["Mg", "4j", 0, 0.3349, 0.5], ["Au", "4l", 0, 0.5, 0.2314], ["Au", "8n", 0, 0.1736, 0.2462], ["Sn", "2d", 0, 0, 0.5]], "relaxed_in": "r²SCAN", "starting_structure": "a calculated one from the Alexandria database"}, "values": {"plasma_frequency_eV": 6.31, "rms_fermi_velocity_1e5_m_per_s": 10.2, "resistivity_times_mean_free_path_1e-16_ohm_m2": 13.3, "lowest_plasma_frequency_eV": 5.54, "highest_plasma_frequency_eV": 6.71, "resistivity_times_mean_free_path_along_best_axis_1e-16_ohm_m2": 11.8, "resistivity_times_mean_free_path_along_worst_axis_1e-16_ohm_m2": 16.7}, "ground_state": {"method": "r²SCAN", "program": "dft", "energy_above_hull_meV_per_atom": 36, "magnetic_order": "none"}, "notes_on_the_results": {"notes": ["The plasma frequency is 6.71 eV along a, 6.61 along c and 5.54 along b, with a root mean square of 6.31. On their own k-mesh, these sums have 0.26 states per eV and atom at the Fermi level.", "The resistivity times λ is 11.8 × 10⁻¹⁶ Ω m² along a, 12.3 along c and 16.7 along b, with a harmonic mean of 13.3."]}, "run_times": {"this_property": ["r²SCAN single point with band energies, 8 runs (12 atoms, 192 k-points): from 7 s (bands at 171 k-points) to 38 s (bands at 567 k-points) on 16 vCPUs, summing to 2.9 min.", "BoltzTraP2, band interpolation and Boltzmann transport, 4 runs (12 atoms, 6 bands): from 11 s (70 irreducible k-points) to 20 s (1,134 irreducible k-points) on 4 vCPUs (AMD EPYC), summing to 55 s.", "Together these used 50 vCPU-minutes."]}}